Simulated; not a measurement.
{"formula": "Zr2RhIrAs2", "space_group": "Pm", "property": "band gap under pressure", "method": {"name": "r²SCAN, from cells of slightly less and more volume with the shape and atoms relaxed, at 0 K", "program": "dft", "known_error": "In our tests of r²SCAN on nine mostly stiff crystals without moments, the gap's dE/d ln V was on average 1.0 eV from the measured one and its dE/dP 7 meV per GPa, though a soft crystal's error per GPa can be many times that."}, "notes": ["The slopes leave out spin–orbit coupling, which can change them.", "The remaining notes are on the crystal's structure and ground state.", "The gap in r²SCAN is typically 20 to 30% too narrow, by our tests.", "With spin–orbit coupling a gap in r²SCAN is usually too narrow, so it needn't be nearer the real one than the gap without."], "caution": "The crystal's structure or ground state is in some doubt; see the notes after the results.", "structure": {"cell": {"a": 7.468, "b": 4.313, "c": 14.3, "beta": 100.03}, "sites": [["Zr", "1a", 0, 0, 0], ["Zr", "1a", 0.2475, 0, 0.7498], ["Zr", "1a", 0.4979, 0, 0.5009], ["Zr", "1a", 0.7495, 0, 0.2485], ["Zr", "1b", 0.0027, 0.5, 0.5012], ["Zr", "1b", 0.2492, 0.5, 0.2484], ["Zr", "1b", 0.5002, 0.5, 0.0013], ["Zr", "1b", 0.7527, 0.5, 0.7514], ["Rh", "1a", 0.1869, 0, 0.5631], ["Rh", "1a", 0.6877, 0, 0.0613], ["Rh", "1a", 0.9374, 0, 0.8135], ["Rh", "1b", 0.1863, 0.5, 0.0615], ["Ir", "1a", 0.4378, 0, 0.3129], ["Ir", "1b", 0.438, 0.5, 0.8133], ["Ir", "1b", 0.6883, 0.5, 0.5629], ["Ir", "1b", 0.9373, 0.5, 0.3132], ["As", "1a", 0.1249, 0, 0.375], ["As", "1a", 0.3746, 0, 0.1244], ["As", "1a", 0.6247, 0, 0.8753], ["As", "1a", 0.8749, 0, 0.6256], ["As", "1b", 0.1252, 0.5, 0.8753], ["As", "1b", 0.3755, 0.5, 0.6259], ["As", "1b", 0.6251, 0.5, 0.3753], ["As", "1b", 0.8748, 0.5, 0.1244]], "relaxed_in": "r²SCAN", "starting_structure": "a calculated one from the Open Quantum Materials Database"}, "values": {"gap_slope_with_pressure_meV_per_GPa": 47.4, "gap_slope_with_log_volume_eV": -7.8, "least_direct_gap_slope_with_log_volume_eV": -7.8, "hydrostatic_bulk_modulus_GPa": 164}, "ground_state": {"method": "r²SCAN", "program": "dft", "energy_above_hull_meV_per_atom": 4, "band_gap_eV": 1.13, "band_gap_with_spin_orbit_eV": 1.01, "magnetic_order": "none"}, "notes_on_the_results": {"notes": ["With 2% less and more volume (steps of 0.02 in ln V), and the shape and atoms relaxed, the pressure changes by +3.44 and −3.14 GPa, which is a bulk modulus of 164 GPa. Each 1% of volume changes a by 0.33%, b by 0.33% and c by 0.34%, and the angles too.", "The r²SCAN gap changes by +158 meV when squeezed and by −154 meV when stretched, so dE/d ln V is −7.80 eV and dE/dP is 47.4 meV per GPa.", "The gap stays direct, so the least direct gap has nearly the same slope.", "The remaining notes are on the crystal's structure and ground state.", "The ground state's band edges weren't searched for again with spin–orbit coupling, so its gap with that may be too wide."]}, "run_times": {"this_property": ["r²SCAN relaxation in a fixed cell, 7 runs (24 atoms, 100 k-points): from 40 s (1 step) to 2.4 min (4 steps) on 16 vCPUs (Intel Xeon), summing to 10 min.", "r²SCAN single point with band energies, 3 runs (24 atoms, bands at 34 k-points): from 26 s (24 k-points) to 86 s (60 k-points) on 16 vCPUs (Intel Xeon), summing to 2.4 min.", "Together these used 3.3 vCPU-hours."]}}